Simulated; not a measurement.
{"material": "amorphous Al₆₇Sc₃₃ oxide", "nominal_atomic_percent": {"Al": 26.8, "O": 60.0, "Sc": 13.2}, "how_its_cells_were_made": "The learned potential PET-MAD-S 1.6 cooled 6 melts of about 100 atoms (starting temperature 3200 to 3800 K) at 71 to 83 K/ps, with its pressure corrected to DFT's, to 45% of their starting temperature, and then to 300 K in a few ps. VASP, in r²SCAN+rVV10 without spin, then relaxed each glass's atoms and volume at 0 K. Springs kept the hot anions from pairing. So fast a quench leaves more disorder than a real glass has, and the composition may really crystallise or unmix.", "cell": "Number 5 of 6. One cell's values scatter about the glass's.", "atoms_in_the_cell": {"Al": 27, "O": 60, "Sc": 13}, "structure": {"method": "A learned potential's quench, last relaxed in r²SCAN+rVV10 by our DFT code.", "cubic_cell_side_angstrom": 10.326, "positions_angstrom": {"Al": [[9.73, 2.05, 4.4], [0.67, 3.42, 1.81], [1.68, 5.9, 5.84], [10.02, 0.49, 7.62], [1.62, 0.55, 5.57], [4.44, 7.21, 6.61], [2.17, 9.06, 1.09], [3.16, 3.24, 6.1], [2.87, 8.36, 4.25], [5.41, 3.1, 4.17], [10.02, 5.9, 8.16], [1.83, 1.23, 2.58], [5.19, 6.75, 3.44], [8.02, 2.4, 2.17], [4.63, 1.29, 1.61], [6.64, 0.26, 4.14], [7.46, 8.95, 6.61], [8.12, 7.48, 4.03], [0.61, 0.65, 10.15], [0.05, 3.45, 6.66], [6.41, 9.15, 1.7], [5.86, 4.35, 7.13], [2.97, 4.32, 3.17], [1.09, 5.68, 0.39], [5.98, 2.02, 8.97], [5.37, 9.36, 8.83], [7.88, 0.04, 10.14]], "O": [[2.33, 8.03, 2.6], [4.14, 5.01, 10.1], [6.85, 3.43, 3.11], [4.14, 8.8, 7.38], [4.24, 3.67, 7.41], [1.57, 7.65, 5.19], [4.43, 2.84, 2.51], [8.98, 5.97, 3.18], [7.65, 1.41, 9.04], [9.57, 2.99, 2.81], [5.19, 0.71, 8.08], [3.12, 0.27, 1.81], [4.36, 5.46, 2.54], [9.38, 3.61, 5.23], [2.86, 1.58, 6.25], [6.39, 3.97, 5.55], [10.3, 6.8, 1.17], [4.91, 7.79, 9.61], [5.14, 2.23, 0.18], [8.26, 1.11, 3.9], [6.22, 9.57, 5.57], [2.31, 7.45, 0.07], [0.45, 9.59, 1.25], [8.19, 7.56, 5.82], [1.84, 5.42, 4.14], [0.28, 7.72, 8.29], [2.92, 6.44, 7.12], [1.86, 2.86, 3.21], [5.89, 0.41, 2.49], [8.47, 0.95, 1.25], [7.65, 3.55, 0.79], [1.04, 1.83, 1.08], [8.91, 9.9, 6.63], [1.89, 4.82, 1.68], [0.01, 6.09, 6.4], [8.04, 8.74, 0.81], [10.07, 4.29, 0.51], [6.73, 6.35, 4.02], [1.22, 5.38, 9.02], [4.26, 7.38, 4.83], [9.42, 4.2, 7.91], [8.67, 6.36, 9.37], [1.71, 4.12, 6.58], [3.9, 3.93, 4.71], [6.51, 5.93, 0.68], [1.13, 9.79, 6.95], [5.51, 1.5, 4.86], [7.43, 9.0, 3.28], [5.65, 6.12, 7.34], [0.13, 1.82, 8.79], [9.54, 10.0, 9.32], [9.79, 8.3, 3.9], [5.17, 7.97, 2.15], [6.92, 8.62, 8.23], [0.64, 0.67, 3.86], [2.06, 9.93, 9.71], [6.63, 3.66, 8.54], [0.16, 1.68, 6.13], [2.99, 9.98, 4.79], [6.06, 9.99, 0.07]], "Sc": [[4.14, 6.76, 0.79], [7.89, 4.64, 4.4], [5.54, 4.06, 1.08], [9.3, 9.89, 2.69], [6.6, 6.72, 9.13], [4.51, 0.31, 6.17], [0.66, 6.78, 3.18], [10.15, 8.18, 6.13], [3.06, 4.9, 8.49], [8.48, 5.52, 1.12], [8.76, 3.09, 9.4], [2.19, 8.47, 8.36], [9.68, 8.14, 10.1]]}}, "density": {"method": "The volume that VASP's r²SCAN+rVV10 gave after the learned potential's quench.", "known_error": "It was 4% from the measured density (root mean square) in 45 oxide glasses and dense films.", "g_per_cm3": 3.43}, "thermal_conductivity": {"method": "Calculated by the harmonic theory of Allen and Feldman, in r²SCAN+rVV10 without spin, by our plane-wave PAW DFT code. That relaxed the cell's atoms again at its volume, to 0.003 eV/Å, and found its force constants by perturbation theory, at 500 eV and Γ. They were interpolated to 4×4×4 wavevectors, with the long-ranged forces of the Born charges. A mode's diffusivity sums its couplings to the others by the heat flux, and we gave that sum's delta function a Gaussian's standard deviation of 1.4 meV, which is four spacings of the lower half of the modes. The modes have Bose–Einstein statistics, and the structure is frozen at every temperature. Anharmonicity, the long free paths of sound waves, any electrons' heat and a film's interfaces are left out.", "known_error": "It usually reads low, and it failed its check on films. For about 55 bulk oxide glasses at room temperature, it gave a median 0.8 of the measured value, and 0.65 to 1.1 for eight in ten. About a quarter of those were measured as diffusivities, which we multiplied by our own heat capacities. For 19 oxide and nitride films the median was 0.8 too, but that range was 0.5 to 1.6, and it predicted the changes between one laboratory's films no better than assuming none. In–Zn and In–Ga–Zn oxides read 0.45 to 0.75, and no oxide of Hf or Zr could be checked. Other temperatures are nearly unchecked, and the cold values can be much lower still, as Si₃N₄'s was at 100 K.", "at_300_k_w_per_m_k": 1.42, "along_x_y_and_z_at_300_k_w_per_m_k": [1.4, 1.44, 1.41], "by_temperature_w_per_m_k": {"100 K": 0.547, "150 K": 0.866, "200 K": 1.11, "250 K": 1.29, "300 K": 1.42, "400 K": 1.58, "500 K": 1.67, "600 K": 1.73}}, "dielectric_response": {"method": "Perturbation theory in r²SCAN+rVV10 by our DFT code, on a shifted 2×2×2 mesh, with the ions' part from the harmonic modes at Γ. One soft mode can dominate that part in a cell.", "known_error": "These weren't themselves checked against measurements. In 356 oxide cells both constants were a median 2% above those of a method in VASP, whose static constant erred by about 25% against measured oxides. That one was 1.6 to 1.8 times too high for five of nine films with much La or Zr, and only 0.4 to 0.6 of the four highest measured constants, those of Nb₂O₅, SrTa₂O₆, LaLuO₃ and a bismuth borate.", "electronic_dielectric_constant": 3.32, "static_dielectric_constant": 13.6, "mean_born_charges_e": {"Al": 2.83, "O": -2.04, "Sc": 3.52}}, "run_times": ["r²SCAN+rVV10 relaxation, perturbation theory with a field and Allen–Feldman sums in our DFT code (100 atoms): 360 s on 16 vCPUs (AMD EPYC)."]}